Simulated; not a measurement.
{"formula": "RbBr", "space_group": "Fm-3m", "property": "the elastic constants, and the bulk, shear and Young's moduli", "method": {"name": "small strains, starting from the crystal as relaxed in BLYP", "program": "our DFT code", "run_in": "BLYP", "as_run": ["Our DFT code strained the relaxed crystal, in BLYP."], "in_general": "The cell is strained slightly along each independent direction, its atoms are relaxed, and the elastic constants are read from the stresses, in the ground state's own method and magnetic order. The moduli are Hill's means for a dense polycrystal at 0 K. They say how a perfect crystal gives at first, and nothing of when it yields or breaks. Our DFT code, VASP or ABINIT gives the forces and stresses, and our own scripts fit the constants to them. Outside our DFT code they also relax the atoms, and they correct VASP's stress for its cutoff."}, "notes": ["Our DFT code strained the relaxed crystal, in BLYP."], "values": {"bulk_modulus_in_GPa": 10, "shear_modulus_in_GPa": 6, "Young's_modulus_in_GPa": 15}, "structure": {"cell": {"a": 7.152}, "sites": [["Rb", "4a", 0, 0, 0], ["Br", "4b", 0.5, 0.5, 0.5]], "relaxed_in": "BLYP", "starting_structure": "a measured one from the Crystallography Open Database"}, "notes_on_the_results": {"notes": ["Elastic constants in GPa (atoms relaxed under strains of about 1%): C₁₁ = 22.9, C₁₂ = 4.1, C₄₄ = 4.4.", "A polycrystal, by Hill's mean: bulk modulus 10.4 GPa, shear modulus 6.0 GPa, Young's modulus 15.1 GPa, Poisson's ratio 0.26."]}, "run_times": {"this_calculation": ["Our DFT code, BLYP relaxation in a fixed cell for the elastic constants, 2 runs (2 atoms, 6×6×6 k-mesh, 1 step): 1 to 2 s each on 4 vCPUs (Intel Xeon)."]}}